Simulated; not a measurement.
{"material": "amorphous Ti₀.₇Hf₀.₃O₂ on Si", "family": "amorphous insulators on silicon, germanium and other cubic channels", "design": {"channel": "Si", "host": "Ti", "guest": "Hf", "share": 0.3, "nitrogen": 0}, "what": "one cell of amorphous Ti₀.₇Hf₀.₃O₂", "formula": "Hf10Ti24O68", "method": "Quenched from the melt with the learned potential PET-MAD, which also gave the vibrations, and relaxed with its cell in r²SCAN (our DFT code). The gap with vibrations is from one snapshot, so its difference from the gap at rest is noisy. A gap is at Γ. It passes over one filled level for every 20 anions, and up to as many empty ones that are spread over fewer than ten atoms. The number of empty levels that are passed over is 0 in r²SCAN, 0 in HSE06, and in dielectric-dependent PBE0 0 at rest and 2 in the snapshot. So those four gaps may not all end on the same level. With no empty level passed over in each, and the same filled ones, the gaps would be 3.17, 4.34, 4.78 and 4.40 eV. Our DFT code is version 0.2.0, and VASP is version 6.6.1, in our patched build r10. PET-MAD gives forces in two ways, as the gradient of its energy and by a quicker direct prediction, which needn't agree with it. This cell was quenched with the gradient, and the glasses in the method's own check against measurements with the direct forces. The optical permittivity is from r²SCAN in VASP.", "check_against_measurements": {"summary": "This method failed its check, against internal photoemission from one group on 12 channels and photoemission from seven groups on silicon. Between channels, a change in the insulator's conduction edge over the channel's valence edge was 0.68 eV off (root mean square), where 0.5 was allowed and predicting no change gives 0.70. A change of insulator was 0.69 eV off for electrons, against 0.64, and 0.87 for holes, against 0.92. Without silica, both were about twice as far off as predicting no change. Against internal photoemission, the conduction edges of insulators other than silica lay 0.5 eV too low on silicon, on average, and 0.5 eV too high on germanium. Barriers for holes were 0.7 eV too high on average, and Al₂O₃'s and HfO₂'s on silicon 0.9 to 2.3 eV too high. Nine of the alloy channels weren't compared, SiGe among them. The channel's gap, which the barrier for electrons subtracts, is unchecked, as are the density, the permittivity and the bonds.", "properties": {}}, "caveats": ["By our own rule, a cell is partly crystallised if its cations' strongest Bragg peak is over half a perfect crystal's. Glassy ones have 0.15 to 0.4 of it, and some lie between.", "The hybrid's gaps of these glasses can miss those of real films by about 2 eV either way. Silica's is 9.9 eV against a measured 8.9 (Afanas'ev and Stesmans, 2000)."], "quench_ps": 13.8, "partly_crystallised": false, "density_g_cm3": 5.087, "optical_permittivity_zz": 4.631, "gap_ev": {"r2scan": 3.166, "hse06": 4.338, "dielectric_dependent_pbe0": 4.778, "dielectric_dependent_pbe0_with_vibrations": 4.744}, "cations": {"Hf": {"anions_around": 6.3, "median_bond_angstrom": 2.1}, "Ti": {"anions_around": 5.417, "median_bond_angstrom": 1.942}}, "largest_force_left_ev_angstrom": 0.063, "structure_from_learned_potential": {"lattice_angstrom": [[11.024, 0.0, 0.0], [0.0, 11.024, 0.0], [0.0, 0.0, 11.024]], "sites_fractional": [["O", 0.6576, 0.1917, 0.9713], ["O", 0.0509, 0.8769, 0.6737], ["O", 0.6735, 0.7618, 0.0157], ["O", 0.9084, 0.6186, 0.054], ["Ti", 0.7153, 0.0202, 0.5633], ["Ti", 0.0316, 0.0517, 0.6418], ["O", 0.9605, 0.6922, 0.5014], ["Ti", 0.0018, 0.7071, 0.9528], ["O", 0.1831, 0.8647, 0.4597], ["O", 0.2753, 0.2631, 0.2275], ["Hf", 0.3655, 0.3602, 0.7174], ["O", 0.1942, 0.2608, 0.0266], ["Ti", 0.3202, 0.0768, 0.8187], ["O", 0.7231, 0.7902, 0.7496], ["O", 0.6569, 0.9836, 0.3932], ["Hf", 0.6176, 0.1488, 0.3255], ["Ti", 0.3011, 0.693, 0.1369], ["Ti", 0.2137, 0.8673, 0.6417], ["O", 0.9342, 0.3492, 0.5761], ["Ti", 0.644, 0.4487, 0.2526], ["O", 0.4099, 0.6332, 0.0037], ["Ti", 0.9202, 0.3562, 0.7379], ["O", 0.8058, 0.3968, 0.1012], ["Hf", 0.8883, 0.7757, 0.6483], ["O", 0.7394, 0.7367, 0.5274], ["O", 0.0102, 0.1138, 0.4943], ["O", 0.4823, 0.21, 0.426], ["O", 0.3983, 0.1138, 0.986], ["O", 0.4539, 0.1373, 0.7537], ["O", 0.9884, 0.1657, 0.7571], ["O", 0.7181, 0.2939, 0.2815], ["O", 0.498, 0.7354, 0.7895], ["O", 0.3803, 0.3802, 0.9814], ["Hf", 0.1986, 0.4461, 0.9666], ["O", 0.5479, 0.341, 0.7495], ["O", 0.6977, 0.0756, 0.1626], ["O", 0.2902, 0.504, 0.8162], ["O", 0.4864, 0.7175, 0.5038], ["O", 0.5209, 0.3697, 0.1485], ["O", 0.2388, 0.101, 0.4002], ["Ti", 0.0896, 0.1988, 0.8955], ["Ti", 0.1689, 0.4636, 0.2882], ["Hf", 0.0831, 0.7285, 0.3663], ["Hf", 0.3998, 0.561, 0.4437], ["O", 0.8474, 0.502, 0.7505], ["O", 0.1649, 0.0369, 0.1845], ["O", 0.1523, 0.6336, 0.9472], ["Ti", 0.5451, 0.8613, 0.4216], ["O", 0.7534, 0.1649, 0.4762], ["Ti", 0.3247, 0.2476, 0.4223], ["Ti", 0.3809, 0.2488, 0.0992], ["O", 0.3102, 0.4143, 0.3767], ["O", 0.2494, 0.5296, 0.1445], ["O", 0.1643, 0.0413, 0.9254], ["O", 0.3934, 0.4951, 0.6017], ["O", 0.1884, 0.8074, 0.2186], ["O", 0.0783, 0.3251, 0.3453], ["O", 0.4104, 0.9296, 0.3608], ["Ti", 0.6207, 0.8219, 0.8763], ["Hf", 0.0937, 0.2177, 0.1824], ["O", 0.2433, 0.2311, 0.8081], ["O", 0.624, 0.5026, 0.9142], ["O", 0.2281, 0.6154, 0.3817], ["Hf", 0.8034, 0.2159, 0.102], ["O", 0.5564, 0.4912, 0.3765], ["O", 0.054, 0.3728, 0.8609], ["O", 0.0581, 0.4084, 0.1301], ["O", 0.8618, 0.9541, 0.599], ["Hf", 0.3176, 0.7069, 0.8438], ["Ti", 0.1625, 0.9286, 0.0517], ["O", 0.9708, 0.1835, 0.0234], ["O", 0.6571, 0.7656, 0.3059], ["O", 0.9165, 0.7822, 0.2942], ["O", 0.9218, 0.1836, 0.2477], ["O", 0.1966, 0.0463, 0.6607], ["O", 0.2831, 0.8185, 0.0055], ["Ti", 0.2503, 0.9603, 0.3328], ["O", 0.6939, 0.0903, 0.7075], ["O", 0.2359, 0.7113, 0.6808], ["Ti", 0.5983, 0.7184, 0.6368], ["O", 0.7658, 0.2991, 0.7821], ["Ti", 0.8106, 0.6959, 0.3749], ["O", 0.0214, 0.8582, 0.0187], ["O", 0.0319, 0.5671, 0.2885], ["O", 0.6275, 0.562, 0.6547], ["O", 0.5166, 0.9007, 0.1247], ["O", 0.6051, 0.5765, 0.1432], ["Ti", 0.5822, 0.7494, 0.1588], ["Ti", 0.6849, 0.456, 0.7708], ["Ti", 0.6156, 0.1879, 0.8075], ["Ti", 0.556, 0.0472, 0.0604], ["O", 0.9459, 0.7132, 0.8061], ["Hf", 0.9159, 0.2446, 0.4284], ["O", 0.2916, 0.2777, 0.5758], ["O", 0.797, 0.5439, 0.2975], ["O", 0.3145, 0.898, 0.7816], ["O", 0.5779, 0.9068, 0.5826], ["O", 0.4833, 0.1432, 0.1898], ["Ti", 0.5082, 0.4936, 0.0264], ["O", 0.4254, 0.7019, 0.2373], ["Ti", 0.9167, 0.5035, 0.1634], ["O", 0.5882, 0.9782, 0.9016]]}, "structure_after_r2scan": {"lattice_angstrom": [[10.686, -0.015, -0.486], [-0.015, 11.288, -0.129], [-0.486, -0.129, 10.906]], "sites_fractional": [["O", 0.659, 0.1936, 0.9558], ["O", 0.0615, 0.8813, 0.6878], ["O", 0.6812, 0.7571, 0.02], ["O", 0.8798, 0.6004, 0.0436], ["Ti", 0.717, 0.014, 0.5593], ["Ti", 0.0243, 0.0519, 0.637], ["O", 0.9769, 0.6924, 0.5043], ["Ti", 0.9846, 0.6957, 0.9643], ["O", 0.1752, 0.8772, 0.4577], ["O", 0.2899, 0.2809, 0.232], ["Hf", 0.3413, 0.3709, 0.7401], ["O", 0.1984, 0.2576, 0.0301], ["Ti", 0.3194, 0.0775, 0.8089], ["O", 0.7458, 0.7898, 0.7549], ["O", 0.6341, 0.9863, 0.3863], ["Hf", 0.6188, 0.1553, 0.3317], ["Ti", 0.2893, 0.6937, 0.1384], ["Ti", 0.2198, 0.8756, 0.6408], ["O", 0.935, 0.3618, 0.571], ["Ti", 0.6512, 0.4472, 0.2694], ["O", 0.4293, 0.6511, 0.0156], ["Ti", 0.9082, 0.3671, 0.7294], ["O", 0.8024, 0.3833, 0.1164], ["Hf", 0.9092, 0.7678, 0.6554], ["O", 0.7515, 0.7126, 0.5353], ["O", 0.0078, 0.1171, 0.4932], ["O", 0.4816, 0.2048, 0.4331], ["O", 0.3983, 0.1158, 0.9775], ["O", 0.4549, 0.1258, 0.7451], ["O", 0.9773, 0.169, 0.7445], ["O", 0.7312, 0.3038, 0.3226], ["O", 0.51, 0.7396, 0.7857], ["O", 0.3766, 0.3812, 0.9659], ["Hf", 0.1874, 0.4501, 0.9843], ["O", 0.5264, 0.3415, 0.7454], ["O", 0.6986, 0.0909, 0.1657], ["O", 0.2629, 0.5359, 0.8444], ["O", 0.4808, 0.7221, 0.4936], ["O", 0.5286, 0.3672, 0.1476], ["O", 0.2104, 0.1179, 0.365], ["Ti", 0.0851, 0.1992, 0.8893], ["Ti", 0.1886, 0.46, 0.2932], ["Hf", 0.0993, 0.7202, 0.374], ["Hf", 0.4179, 0.5503, 0.4854], ["O", 0.8277, 0.5074, 0.7466], ["O", 0.1622, 0.0284, 0.1597], ["O", 0.1268, 0.6222, 0.0195], ["Ti", 0.5315, 0.8518, 0.3939], ["O", 0.7651, 0.1509, 0.4788], ["Ti", 0.3196, 0.2469, 0.4306], ["Ti", 0.3839, 0.2534, 0.0967], ["O", 0.3269, 0.4115, 0.4018], ["O", 0.2831, 0.5227, 0.157], ["O", 0.1499, 0.0384, 0.9042], ["O", 0.3574, 0.5069, 0.6379], ["O", 0.1847, 0.8008, 0.2238], ["O", 0.0917, 0.3303, 0.3517], ["O", 0.3911, 0.9405, 0.3553], ["Ti", 0.6396, 0.8237, 0.8768], ["Hf", 0.1079, 0.2115, 0.1912], ["O", 0.2334, 0.2299, 0.8077], ["O", 0.6123, 0.505, 0.9081], ["O", 0.2516, 0.6118, 0.3916], ["Hf", 0.8093, 0.2107, 0.0904], ["O", 0.5664, 0.4914, 0.3892], ["O", 0.0435, 0.3728, 0.8617], ["O", 0.0649, 0.4032, 0.1314], ["O", 0.8673, 0.9427, 0.5915], ["Hf", 0.3316, 0.7116, 0.8373], ["Ti", 0.1477, 0.9277, 0.0224], ["O", 0.9719, 0.18, 0.0168], ["O", 0.6605, 0.7648, 0.3043], ["O", 0.9243, 0.7705, 0.2921], ["O", 0.9316, 0.1832, 0.2456], ["O", 0.2011, 0.0493, 0.6547], ["O", 0.2626, 0.8064, 0.9935], ["Ti", 0.2292, 0.9634, 0.3229], ["O", 0.6954, 0.0828, 0.7046], ["O", 0.2465, 0.7208, 0.6681], ["Ti", 0.612, 0.7266, 0.6267], ["O", 0.7501, 0.3068, 0.7562], ["Ti", 0.8181, 0.6933, 0.3738], ["O", 0.9982, 0.8552, 0.0035], ["O", 0.0481, 0.5645, 0.2824], ["O", 0.5926, 0.5615, 0.6364], ["O", 0.5224, 0.9025, 0.1196], ["O", 0.6104, 0.573, 0.154], ["Ti", 0.5741, 0.7426, 0.1443], ["Ti", 0.6622, 0.4607, 0.7582], ["Ti", 0.6149, 0.1919, 0.7906], ["Ti", 0.5535, 0.0442, 0.0579], ["O", 0.9851, 0.6865, 0.8027], ["Hf", 0.9142, 0.2526, 0.422], ["O", 0.2924, 0.2776, 0.5857], ["O", 0.8111, 0.5421, 0.3019], ["O", 0.3255, 0.9035, 0.7884], ["O", 0.5898, 0.8909, 0.5679], ["O", 0.478, 0.1429, 0.188], ["Ti", 0.5091, 0.496, 0.0282], ["O", 0.4267, 0.7338, 0.2393], ["Ti", 0.9191, 0.4995, 0.162], ["O", 0.6019, 0.9724, 0.909]]}, "run_times": ["r²SCAN and HSE06 on the channel's crystal in our DFT code (8 atoms): 26 s on 16 vCPUs (Intel Xeon).", "melt and quench of the insulator on the channel with PET-MAD, 10 runs (215 atoms): 969 to 2,404 s each on 16 vCPUs (AMD EPYC).", "r²SCAN relaxation of the stack in our DFT code, 10 runs (215 atoms): 167 to 380 s each on 16 vCPUs (AMD EPYC, Intel Xeon).", "melt, quench and vibrations of the glass with PET-MAD, on its energy's gradient, 6 runs (102 atoms): 4,078 to 4,319 s each on 4 vCPUs (AMD EPYC).", "r²SCAN relaxation of the glass in our DFT code, 6 runs (102 atoms): 180 to 432 s each on 16 vCPUs (AMD EPYC).", "levels of the glass in our DFT code, once with HSE06 and twice with dielectric-dependent PBE0, 6 runs (102 atoms): 377 to 1,117 s each on 16 vCPUs (AMD EPYC, Intel Xeon)."]}